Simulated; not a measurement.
{"formula": "SrCaLa2Pt", "space_group": "P4/mmm", "property": "orbital make-up of the electronic states", "method": {"name": "r²SCAN, with Löwdin's projections of the states", "program": "our DFT code", "known_error": "In our tests on 61 crystals, our DFT code and VASP agreed within 0.05 eV on a centre and 1 point on a share nine times in ten, but another choice of orbitals often changes a share by 10 to 60% of itself, and typically moves a centre by 0.1 eV, or by 0.3 for an early metal's d and 0.7 for a metal's p."}, "notes": ["Our DFT code projects the states on free atoms' orbitals, made orthogonal by Löwdin's method, and our own script averages over energy, so counts and shares are approximate.", "A shell's centre is the mean energy of the middle 80% of its filled states, over all its element's atoms, and its marks are the means around their 10% and 90% points. Its count includes its share of the bonds, so a formally empty shell has one too.", "Energies are from the Fermi level, and states are counted down to −12 eV, or −17 for La 5d. A shell may have gaps between its marks, so its centre is a mean and needn't be a level. Weight in a distant band can pull a mark far out, and the centre too.", "Densities of states are of both spins, and are converged to about 5%, except beside narrow peaks and in dips. Those at the Fermi level are averaged over about 0.1 eV, so beside a steep edge they take in its tail.", "The rest of the states lies in shells that aren't named, such as most elements' outer s, or in no orbital, as between the atoms. Most metals' empty p shells aren't projected on, so their neighbours' counts and shares take in part of that weight.", "The empty d shells of Sr and Ca are projected on for the shares, and not for the counts.", "The d shells of Sr, Ca and La are wide enough to take in part of the neighbours' states, so their weight in the filled states and at the Fermi level can be too high.", "The f shell of La is empty in the free atom, so its count is mixed in from other states, and its weight in the filled states and at the Fermi level depends much on the projection.", "These states are calculated without spin–orbit coupling, which would split Pt 5d."], "structure": {"cell": {"a": 5.745, "c": 5.956}, "sites": [["Sr", "1a", 0, 0, 0], ["Ca", "1c", 0.5, 0.5, 0], ["La", "2e", 0, 0.5, 0.5], ["Pt", "1d", 0.5, 0.5, 0.5]], "relaxed_in": "r²SCAN", "starting_structure": "a calculated one from the Alexandria database"}, "values": {"filled_shells": {"La 5d": {"electrons_per_atom": 2.3, "centre_eV": -1.56, "lower_mark_eV": -4.3, "upper_mark_eV": -0.2}, "La 4f": {"electrons_per_atom": 0.1, "centre_eV": -2.25, "lower_mark_eV": -4.1, "upper_mark_eV": -0.1}, "Pt 5d": {"electrons_per_atom": 8.9, "centre_eV": -3.97, "lower_mark_eV": -4.4, "upper_mark_eV": -3.5}}, "states_at_the_fermi_level_per_eV_per_atom": 1.0, "mean_states_per_eV_per_atom_in_ranges_from_the_fermi_level": {"−1.5 to 0 eV": 0.78, "−0.3 to 0 eV": 0.78, "0 to 0.3 eV": 1.4, "0 to 1.5 eV": 1.71}, "shares_at_the_fermi_level_percent": {"La 5d": 56, "Sr 4d": 15, "Ca 3d": 7, "La 4f": 5, "Pt 5d": 2, "the rest": 15}, "states_at_the_fermi_level_per_eV_per_atom_of_its_element": {"Sr 4d": 0.77, "Ca 3d": 0.36, "La 5d": 1.39, "La 4f": 0.11, "Pt 5d": 0.097}}, "ground_state": {"method": "r²SCAN", "program": "our DFT code", "energy_above_hull_meV_per_atom": 82, "magnetic_order": "none"}, "notes_on_the_results": {"notes": ["Within 1.5 eV of the Fermi level the density of states, per eV and atom and averaged over about 0.1 eV, is highest (3.91) at the upper end of that range. Within 1.5 eV of the Fermi level it is lowest (0.44) at the lower end of that range."]}, "run_times": {"this_property": ["Our DFT code, r²SCAN single point with density of states, 2 runs (5 atoms, 6×6×6 k-mesh, 1,584-point k-mesh for the density of states): 43 to 50 s each on 4 vCPUs.", "Of these, the runs added for the analysis of the shells (methods run: r²SCAN) used 2.9 vCPU-minutes.", "Of these, the runs added for the analysis of the Fermi level (methods run: r²SCAN) used 3.3 vCPU-minutes.", "A calculation may also rest on runs that weren't added for it."]}}